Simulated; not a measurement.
{"formula": "Y5RuAg2", "space_group": "Pbam", "property": "electric field gradients and quadrupole couplings", "method": {"name": "r²SCAN", "program": "dft", "known_error": "In our tests on 74 crystals, 83 quadrupole couplings of various elements lay typically 10% from the measured ones, and within 25% four times in five, though small ones can be far off."}, "notes": ["The gradients are for atoms at rest. Vzz is the tensor's principal value of largest size. A coupling is the size of eQVzz/h, for the isotope's tabulated quadrupole moment Q (Stone, IAEA, INDC(NDS)-0833, 2021). A site's number counts its element's sites in the structure's order."], "caution": "Some of these results are doubtful; see the notes after them.", "values": {"sites": {"Y1": {"Vzz_1e21_V_per_m2": 1.64, "asymmetry": 0.36}, "Y2": {"Vzz_1e21_V_per_m2": -2.57, "asymmetry": 0.51}, "Y3": {"Vzz_1e21_V_per_m2": 4.14, "asymmetry": 0.99}, "Ru": {"Vzz_1e21_V_per_m2": 14.4, "asymmetry": 0.97, "Vzz_axis": "towards a neighbouring Y", "isotope": "101Ru", "quadrupole_coupling_size_MHz": 160, "highest_NQR_line_MHz": 42.5}, "Ag": {"Vzz_1e21_V_per_m2": -8.4, "asymmetry": 0.82}}}, "structure": {"cell": {"a": 7.152, "b": 11.825, "c": 4.838}, "sites": [["Y", "2a", 0, 0, 0], ["Y", "4g", 0.1474, 0.296, 0], ["Y", "4h", 0.1778, 0.5866, 0.5], ["Ru", "2c", 0, 0.5, 0], ["Ag", "4h", 0.0806, 0.8428, 0.5]], "relaxed_in": "r²SCAN", "starting_structure": "a calculated one from the Alexandria database"}, "ground_state": {"method": "r²SCAN", "program": "dft", "energy_above_hull_meV_per_atom": 31, "magnetic_order": "none"}, "notes_on_the_results": {"notes": ["By Löwdin's projections, Ru's d orbitals hold 7.61 electrons, and dxy + dx²−y² − (dxz + dyz)/2 − dz² is +0.03, with z along the axis of Vzz. These counts move charge from anions to cations, so they compare only between sites with like neighbours, and to about 0.03 electron. A positive imbalance makes Vzz more positive, but uneven p orbitals, which aren't counted, often outweigh it.", "At Y1, Y2, Y3 and Ag, a coarser mesh of k-points may change the gradient by up to a quarter, or by 0.04 × 10²¹ V/m² where it is small.", "Where the asymmetry is near 1, Vzz's sign and axis say little."]}, "run_times": {"this_property": ["r²SCAN single point with electric field gradients, 2 runs (16 atoms): 10 s (210 k-points) and 63 s (504 k-points) on 16 vCPUs.", "r²SCAN single point (16 atoms, 210 k-points): 39 s on 16 vCPUs (Intel Xeon).", "Together these used 30 vCPU-minutes."]}}